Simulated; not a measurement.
{"formula": "Ba4Zr3TiO12", "space_group": "P4/mmm", "property": "effective masses", "method": {"name": "r²SCAN without spin–orbit coupling or phonons, as the bare bands' conductivity masses, averaged over each edge's carriers at 300 K", "program": "The DFT code and BoltzTraP2 26.3.1", "known_error": "We have no test on bands as narrow as its holes', whose masses depend strongly on the functional, and whose real carriers often hop as small polarons, while in our tests the electrons' masses of 12 semiconductors were 8% off HSE06's."}, "notes": ["A carrier's mass is the harmonic mean over directions.", "The distance to the next band is the least at one k-point, among the states within 0.1 eV of the edge.", "Values are capped at 50 mₑ. A heavier mass is only rough, and the interpolation's noise can make it far too light.", "The calculated cell is nearly 4 copies of a smaller one. That folds the bands, so the next band can be the same one, brought from another wavevector.", "The remaining notes are on the crystal's structure and ground state.", "The gap in r²SCAN is typically 20 to 30% too narrow, by our tests."], "values": {"electron_mass_mₑ": 0.82, "electron_masses_by_direction_mₑ": {"in the ab plane": 0.55, "along c": "over 50"}, "electron_density_of_states_mass_mₑ": 1.2, "effective_density_of_conduction_states_at_300_K_per_cm3": 3.5e+19, "distance_to_the_next_conduction_band_eV": 0.68, "hole_mass_mₑ": 3.3, "hole_masses_by_direction_mₑ": {"in the ab plane": 2.8, "along c": 5.4}, "hole_density_of_states_mass_mₑ": 9.9, "effective_density_of_valence_states_at_300_K_per_cm3": 7.9e+20, "distance_to_the_next_valence_band_eV": 0.0}, "structure": {"cell": {"a": 4.165, "c": 16.566}, "sites": [["Ba", "2g", 0, 0, 0.1278], ["Ba", "2g", 0, 0, 0.3831], ["Zr", "1c", 0.5, 0.5, 0], ["Zr", "2h", 0.5, 0.5, 0.2546], ["Ti", "1d", 0.5, 0.5, 0.5], ["O", "2e", 0, 0.5, 0.5], ["O", "2f", 0, 0.5, 0], ["O", "2h", 0.5, 0.5, 0.1276], ["O", "2h", 0.5, 0.5, 0.3836], ["O", "4i", 0, 0.5, 0.2544]], "relaxed_in": "r²SCAN", "starting_structure": "a calculated one from the Materials Project"}, "ground_state": {"method": "r²SCAN", "program": "dft", "energy_above_hull_meV_per_atom": 12, "magnetic_order": "none"}, "notes_on_the_results": {"notes": ["Electrons: 0.55 mₑ in the ab plane and over 100000 along c, with a harmonic mean of 0.82. Their density-of-states mass, with all bands and valleys, is 1.24 mₑ. At the edge's own wavevector, the next band lies 0.77 eV higher. Among the states within 0.1 eV of the edge, that vertical distance falls to about 0.68 eV.", "Two bands meet at the valence top."]}, "run_times": {"this_property": ["r²SCAN single point with band energies, 2 runs (20 atoms, 32 k-points): 7 s (bands at 2 k-points) and 12 s (bands at 30 k-points) on 4 vCPUs (AMD EPYC).", "r²SCAN single point with band energies, 4 runs (20 atoms, 32 k-points): from 10 s (bands at 171 k-points) to 31 s (bands at 320 k-points) on 16 vCPUs (AMD EPYC), summing to 68 s.", "BoltzTraP2, band interpolation and Boltzmann transport (20 atoms, 9 bands, 403 irreducible k-points): 6 s on 4 vCPUs (Intel Xeon).", "Together these used 20 vCPU-minutes."]}}